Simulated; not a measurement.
{"property": "core-level binding energies and their shifts (XPS)", "surface": "bare amorphous InGaZnO₄", "species": "EtSH (ethanethiol), after a reaction on the surface. It is split into C2H5S (bonded to the surface's Zn) and H (bonded to the surface's O). Within the adsorbate 1 S–H bond opened.", "structure_from": "r²SCAN+rVV10 in our DFT code relaxed it, after a search with a learned potential. That search was for the whole adsorbate and met this product on the way, so other products may lie lower, and the barrier to it wasn't calculated. In that functional it lies at -2.30 eV from the clean slab and the free adsorbate.", "slab": "The slab was cut from a glass that the learned potential PET-MAD-S 1.6 quenched from the melt, and that r²SCAN+rVV10 relaxed to zero stress. Its lower part is held, and carries three split water molecules. That potential placed the water, and annealed the slab, and r²SCAN+rVV10 then chose among several forms. Here its cell has 51 O, 12 Zn, 12 In, 12 Ga, 12 H, 2 C and S in all, on 1.16 nm², which makes 0.86 of the added species per nm². This is one patch of 1.2 nm² of one glass, whose sites differ from each other and from other patches'.", "definition": "A binding energy is the energy that takes one electron out of that atom's core shell, with the other electrons relaxed and the nuclei held, as in the main line of an X-ray photoelectron spectrum (XPS). It counts from the clean face's vacuum level, with the substrate's own lines held where they are on the clean face, as spectra are aligned in practice. A measured spectrum counts from the sample's Fermi level, and so lies several eV lower, so it's the distances between the lines here, the substrate's included, that compare with one. A shift is this line less the other, so that a positive one is a higher binding energy. Its initial-state part is the change in the depth of the shell's Kohn–Sham level without a hole, and its final-state part is the rest, which is negative where the hole is better screened. Satellites, multiplets and vibrations are left out.", "method": "Plane-wave PAW DFT in VASP 6.6.1, in r²SCAN, HSE06 and PBEsol, all on that one structure, with a cutoff of 450 eV, real-space projectors, Gaussian smearing of 0.05 eV, the Γ point, and the Coulomb kernel cut off across the vacuum. The PAW files are O, Zn, In_d, Ga_d, H, C and S_GW. Each energy is the difference of two self-consistent total energies, with and without the hole (ΔSCF). The hole is spherical and has no spin, and the rest of the core is frozen. The runs have no spin. The electron leaves the slab. Our own classical correction turns the thin slab, with a hole in every cell, into a thick solid with one hole. It treats the hole as a charge in a layered dielectric (after Komsa and Pasquarello, Phys. Rev. Lett. 110, 095505, 2013), whose permittivity is the slab's own answer to a field in r²SCAN. With a hole the bands' fillings are held, with few or no empty bands, so VASP's warnings of too few bands and of their order are expected. The energy is minimised until a step gains under 3 meV, or for at most 16 steps (twice, if those still gain over 30), in PBEsol from the ground state's orbitals, and then in each other functional from the last one's. That aims at the state which grows out of the ground state, though where the hole pulls an empty level down, electrons can drift into it. Charges are Bader's, from critic2, and count the hole's own. They're only a rough guide to a shift, since a hole makes its atom's basin swell, and the border between two atoms of one element moves easily. So a species' gain of Bader electrons overstates what the hole draws from the slab, most of all where its atom is bonded to the surface. A bond here is a distance within about 0.4 Å of the sum of two covalent radii.", "scale": "The calculation gives only differences, so each functional is made to match one measured line of each element, which no shift depends on: S 2p3/2 at 170.2 eV in H2S gas (as given by Jolly, 1980); C 1s at 290.84 eV in CH4 gas (as given by Wang and Chong, 2025); Zn 2p3/2 at 1021.8 eV from the Fermi level in zinc (as given by the X-Ray Data Booklet), with HSE06 made to match r²SCAN on ZnMe2 gas instead; O 1s at 539.9 eV in H2O gas (as given by Ozaki et al., 2016); Ga 2p3/2 at 1116.4 eV from the Fermi level in gallium (as given by the X-Ray Data Booklet), with HSE06 made to match r²SCAN on GaMe3 gas instead; In 3d5/2 at 443.9 eV from the Fermi level in indium (as given by the X-Ray Data Booklet), with HSE06 made to match r²SCAN on InMe3 gas instead. ", "known_errors": "Our lab check was on OH, water and small molecules on oxides, half of them on TiO₂. r²SCAN missed 14 measured shifts between two lines of one element in one sample by 0.30 eV on average, or 11% of their mean size (HSE06 by 0.31 eV and PBEsol by 0.29 eV), and by 1.1 at most, and had the right sign in 14 of the 14 of 0.2 eV or more. It missed 4 distances between lines of unlike elements by 0.34 eV on average, or 0.16% (HSE06 by 0.26 eV and PBEsol by 0.53 eV), and by 0.5 at most. That met our own marks. It had no case like this one, with such a species on this sort of substrate, so these values' errors may be larger. The scale of Zn, Ga and In is set in a metallic crystal, and carries over to other materials less well. On such scales r²SCAN's binding energies of gases were off from measurements by -0.1 to +0.1 eV for Sn, -1.2 to -0.3 eV for Ti, -1.1 to -0.3 eV for Cr, +0.3 to +0.4 eV for Fe and +0.2 to +0.9 eV for Co (at most 0.3%), and no other element was tested. A distance between such a line and another element's has that error too, and shifts between like compounds should be surer. On the molecules by which we chose the PAW files, r²SCAN's shifts differed on average from those of all-electron PySCF, whose whole core relaxes, by 0.29 eV for S (6%; 6 molecules; 0.05 eV in the final-state part alone), 0.05 eV for C (1%; 10 molecules; 0.03 eV in the final-state part alone), 0.14 eV for Zn (6%; 3 molecules; 0.29 eV in the final-state part alone), 0.03 eV for O (2%; 8 molecules; 0.05 eV in the final-state part alone), 0.04 eV for Ga (2%; 4 molecules; 0.29 eV in the final-state part alone) and 0.04 eV for In (2%; 3 molecules; 0.08 eV in the final-state part alone). In tests on a few insulators and semiconductors, a line moved by 0.03 eV on average and 0.16 at most with the holes twice as far apart, at the same coverage (21 holes, in PBEsol); by 0.03 eV on average and 0.10 at most with a thicker slab (9 holes, in PBEsol); by 0.01 eV on average and 0.08 at most with a finer k-mesh (15 holes, in PBEsol); by 0.03 eV on average and 0.13 at most with a cutoff of 600 eV and exact projectors (9 holes, in r²SCAN). Between our thin slabs of one compound, the distance of the substrate's own lines from each other varies by up to about 0.4 eV (0.7 in SrTiO₃). No shift of a surface species from a free molecule was checked against measurements, and such a one also has the error of the face's vacuum level. The lines are for this coverage, and include the field of the species in the other cells. In three PBEsol tests outside metals, a quarter of the coverage moved a line by 0.14 to 0.37 eV, or 14 to 27% of the species' change to the vacuum level. A line also depends on its structure: bonds 0.02 Å shorter moved one molecule's Hf 4f by 0.22 eV.", "substrate": {"about": "Its own lines are of a hole on one atom near the clean slab's middle, which is only 5 Å under its outermost atoms, moved by their initial-state shifts to the mean of that element's atoms there.", "binding_energy_eV": {"In 3d5/2": {"r²SCAN": 450.38, "HSE06": 450.5, "PBEsol": 450.19}, "Ga 2p3/2": {"r²SCAN": 1123.01, "HSE06": 1123.15, "PBEsol": 1122.76}, "Zn 2p3/2": {"r²SCAN": 1027.16, "HSE06": 1027.3, "PBEsol": 1027.0}, "O 1s": {"r²SCAN": 536.04, "HSE06": 536.05, "PBEsol": 536.09}}, "standard_deviation_of_those_atoms'_levels_in_r²SCAN_eV": {"In": 0.25, "Ga": 0.2, "Zn": 0.23, "O": 0.27}, "electronic_permittivity_in_the_slab's_middle_in_r²SCAN": 4.2, "change_of_the_vacuum_level_from_the_clean_face's_in_r²SCAN_eV": -0.89}, "lines": [{"line": "S 2p3/2", "atom": "S1", "which_is": "S in C2H5S, bonded to C, and to 2 Zn of the surface", "atoms_like_it_with_itself": 1, "bond_lengths_ang": {"C": [1.85], "surface Zn": [2.31, 2.39]}, "height_over_the_clean_face's_outermost_heavy_atom_ang": 0.5, "binding_energy_eV": {"r²SCAN": 168.16, "HSE06": 168.2, "PBEsol": 168.24}, "shifts": [{"from": "free EtSH's S bonded to H and C", "eV": {"r²SCAN": -1.02, "HSE06": -0.99, "PBEsol": -0.98}, "initial-state_part_in_r²SCAN_eV": 1.12, "final-state_part_in_r²SCAN_eV": -2.14}], "in_r²SCAN": {"bader_charge_without_and_with_the_hole_e": [-0.54, -0.32], "species'_gain_of_bader_electrons_with_the_hole": 0.4, "correction_for_the_hole's_images_already_included_eV": 2.83}}, {"line": "C 1s", "atom": "C2", "which_is": "C in C2H5S, bonded to 2 H, C and S", "atoms_like_it_with_itself": 1, "bond_lengths_ang": {"H": [1.09, 1.09], "C": [1.51], "S": [1.85]}, "height_over_the_clean_face's_outermost_heavy_atom_ang": 1.1, "binding_energy_eV": {"r²SCAN": 291.1, "HSE06": 291.17, "PBEsol": 291.05}, "shifts": [{"from": "free EtSH's C bonded to 2 H, C and S", "eV": {"r²SCAN": -0.44, "HSE06": -0.38, "PBEsol": -0.53}, "initial-state_part_in_r²SCAN_eV": 1.02, "final-state_part_in_r²SCAN_eV": -1.46}], "in_r²SCAN": {"bader_charge_without_and_with_the_hole_e": [-0.04, -1.05], "species'_gain_of_bader_electrons_with_the_hole": 0.23, "correction_for_the_hole's_images_already_included_eV": 2.94}}, {"line": "C 1s", "atom": "C3", "which_is": "C in C2H5S, bonded to 3 H and C", "atoms_like_it_with_itself": 1, "bond_lengths_ang": {"H": [1.09, 1.09, 1.09], "C": [1.51]}, "height_over_the_clean_face's_outermost_heavy_atom_ang": 1.1, "binding_energy_eV": {"r²SCAN": 290.75, "HSE06": 290.81, "PBEsol": 290.66}, "shifts": [{"from": "free EtSH's C bonded to 3 H and C", "eV": {"r²SCAN": -0.15, "HSE06": -0.1, "PBEsol": -0.26}, "initial-state_part_in_r²SCAN_eV": 1.14, "final-state_part_in_r²SCAN_eV": -1.29}], "in_r²SCAN": {"bader_charge_without_and_with_the_hole_e": [0.03, -1.1], "species'_gain_of_bader_electrons_with_the_hole": 0.16, "correction_for_the_hole's_images_already_included_eV": 3.0}}, {"line": "Zn 2p3/2", "atom": "Zn4", "which_is": "surface Zn bonded to 3 O, and to S of the species", "atoms_like_it_with_itself": 2, "bond_lengths_ang": {"O": [1.91, 2.0, 2.06], "species S": [2.31]}, "height_over_the_clean_face's_outermost_heavy_atom_ang": -1.5, "binding_energy_eV": {"r²SCAN": 1027.3, "HSE06": 1027.4, "PBEsol": 1027.18}, "shifts": [{"from": "the substrate's own line", "eV": {"r²SCAN": 0.14, "HSE06": 0.11, "PBEsol": 0.18}, "initial-state_part_in_r²SCAN_eV": 0.29, "final-state_part_in_r²SCAN_eV": -0.15}], "in_r²SCAN": {"bader_charge_without_and_with_the_hole_e": [1.2, 1.75], "range_of_the_like_atoms'_initial-state_shifts_from_this_one_eV": [0.0, 0.07], "correction_for_the_hole's_images_already_included_eV": 2.63}}, {"line": "O 1s", "atom": "O5", "which_is": "surface O bonded to H and 2 Ga", "atoms_like_it_with_itself": 1, "bond_lengths_ang": {"H": [0.97], "Ga": [1.95, 1.96]}, "height_over_the_clean_face's_outermost_heavy_atom_ang": -0.4, "binding_energy_eV": {"r²SCAN": 539.16, "HSE06": 539.25, "PBEsol": 539.05}, "shifts": [{"from": "the substrate's own line", "eV": {"r²SCAN": 3.12, "HSE06": 3.2, "PBEsol": 2.97}, "initial-state_part_in_r²SCAN_eV": 2.03, "final-state_part_in_r²SCAN_eV": 1.09}], "in_r²SCAN": {"bader_charge_without_and_with_the_hole_e": [-1.26, null], "correction_for_the_hole's_images_already_included_eV": 2.7}}], "agreement_of_the_functionals": {"shifts_whose_sign_they_agree_on": 5, "shifts_whose_sign_they_disagree_on": 0, "their_mean_span": "0.13 eV, or 14% of the shifts' mean size"}, "clean_face's_top_atoms'_binding_energies_in_r²SCAN_eV": ["Zn bonded to 3 O, 3.0 Å deep: 1027.48", "Zn bonded to 3 O, 1.9 Å deep: 1028.13", "O bonded to Ga and In, 0.0 Å deep: 535.19", "O bonded to 2 Ga and Zn, 3.1 Å deep: 536.43", "O bonded to Zn and 2 Ga, 0.9 Å deep: 537.14", "O bonded to Ga, Zn and In, 2.0 Å deep: 536.06", "O bonded to Ga, Zn and In, 2.1 Å deep: 536.50", "O bonded to 3 Ga, 2.8 Å deep: 535.98", "O bonded to 3 Ga, 1.5 Å deep: 537.15", "O bonded to 2 Ga, 0.4 Å deep: 535.70"], "structure": {"about": "In Å, with z along the outward normal. The atoms with lines are numbered, and the rest of the species and the slab's nearest atoms follow.", "cell_ang": [[10.829, 0.0, 0.0], [0.318, 10.751, 0.0], [0.0, 0.0, 24.0]], "atoms": ["S1 0.00 0.00 0.00", "C2 0.94 1.45 0.67", "C3 2.44 1.24 0.69", "Zn4 -0.80 0.94 -1.95", "O5 -2.77 -2.02 -0.82", "H 2.93 2.12 1.12", "H 2.71 0.37 1.30", "H 2.84 1.06 -0.31", "H 0.55 1.60 1.67", "H 0.67 2.33 0.07", "H -2.50 -1.61 0.01", "O -0.52 2.77 -2.42", "Ga -1.50 -3.14 -1.80", "Ga -3.20 -0.94 -2.40", "O -2.70 0.77 -2.56", "O 0.43 -0.33 -3.02", "Zn 1.28 -1.42 -1.44", "O -1.97 -2.12 -3.21", "O 1.46 4.68 -0.43", "Zn 2.41 0.43 -2.87", "O 3.09 -1.15 -2.03", "O 2.30 2.30 -2.83", "In 2.88 3.86 -1.61", "O 0.26 -3.05 -1.29", "O -4.49 -1.57 -3.52", "In 0.73 2.83 -4.18", "Ga -0.01 -0.65 -4.76", "O 0.04 1.13 -5.30", "Ga -1.61 4.21 -2.76", "O -1.32 -4.98 -1.95"]}, "run_times": ["the ground state of a slab in VASP, in PBEsol and then r²SCAN and then HSE06, with its answer to a field (102 atoms): 1,768 s on 16 vCPUs (AMD EPYC).", "a core hole of a slab in VASP, in PBEsol and then r²SCAN and then HSE06, 5 runs (102 atoms): 844 to 1,471 s each on 16 vCPUs (AMD EPYC, Intel Xeon)."]}